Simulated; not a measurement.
{"formula": "BiMgNi2O6", "space_group": "R3", "property": "electric field gradients and quadrupole couplings", "method": {"name": "r²SCAN+U (U = 2.4 eV on Ni)", "program": "our DFT code", "known_error": "In our tests on 74 crystals, none a known magnet or with a U, 83 quadrupole couplings lay typically 10% from the measured ones, but small ones can be far off, and in four salts with nearly degenerate d orbitals Fe's Mössbauer splittings were mostly 1.6 to 3 times too large."}, "notes": ["The gradients are for atoms at rest. Vzz is the tensor's principal value of largest size. A coupling is the size of eQVzz/h, for the isotope's tabulated quadrupole moment Q (Stone, IAEA, INDC(NDS)-0833, 2021, and for Bi arXiv:2503.19488). A site's number counts its element's sites in the structure's order. The gradients are calculated with harder PAW data than usual, which can change the gradients at elements other than Bi by about a tenth.", "Spin–orbit coupling is left out, which can move the gradients at and beside Bi. In our tests it moved some heavy elements' by next to nothing, and Bi's in Bi₂Se₃ by over half.", "The gradients are those of the magnetic state, whose order, uneven filling of the orbitals or slight distortion can give a site a gradient or an asymmetry that the structure's symmetry forbids. Where it makes a site's atoms differ, the largest is given. An NQR line leaves out the hyperfine field of that order, which would split it.", "The remaining notes are on the crystal's structure and ground state.", "r²SCAN+U can choose the wrong magnetic order, or give one to a crystal that really has none."], "caution": "Some of these results are doubtful; see the notes after them.", "structure": {"cell": {"a": 5.181, "c": 13.877}, "sites": [["Bi", "3a", 0, 0, 0], ["Mg", "3a", 0, 0, 0.4981], ["Ni", "3a", 0, 0, 0.2035], ["Ni", "3a", 0, 0, 0.7044], ["O", "9b", 0.0428, 0.6879, 0.7743], ["O", "9b", 0.0483, 0.3585, 0.2738]], "relaxed_in": "r²SCAN+U (U = 2.4 eV on Ni)", "starting_structure": "a calculated one from the Alexandria database"}, "values": {"sites": {"Bi": {"Vzz_1e21_V_per_m2": 10.3, "asymmetry": 0.0, "Vzz_axis": "along c", "isotope": "209Bi", "quadrupole_coupling_size_MHz": 105, "highest_NQR_line_MHz": 17.5}, "Mg": {"Vzz_1e21_V_per_m2": 0.76, "asymmetry": 0.0, "isotope": "25Mg", "quadrupole_coupling_size_MHz": 3.63, "highest_NQR_line_MHz": 1.09}, "Ni1": {"Vzz_1e21_V_per_m2": -0.07, "asymmetry": 0.0, "isotope": "61Ni", "quadrupole_coupling_size_MHz": 0.268, "highest_NQR_line_MHz": 0.134}, "Ni2": {"Vzz_1e21_V_per_m2": -0.37, "asymmetry": 0.0, "isotope": "61Ni", "quadrupole_coupling_size_MHz": 1.47, "highest_NQR_line_MHz": 0.733}, "O1": {"Vzz_1e21_V_per_m2": -7.95, "asymmetry": 0.28, "isotope": "17O", "quadrupole_coupling_size_MHz": 4.92, "highest_NQR_line_MHz": 1.45}, "O2": {"Vzz_1e21_V_per_m2": -10.4, "asymmetry": 0.63, "isotope": "17O", "quadrupole_coupling_size_MHz": 6.44, "highest_NQR_line_MHz": 1.81}}}, "ground_state": {"method": "r²SCAN+U", "program": "our DFT code", "energy_above_hull_meV_per_atom": 31, "magnetic_order": "ferromagnetic"}, "notes_on_the_results": {"notes": ["By Löwdin's projections, Bi's p orbital along the axis of Vzz holds 0.57 electrons, and the two across it 0.57 each on average. These counts move charge from anions to cations, so they compare only between sites with like neighbours, and to about 0.03 electron. In our tests an imbalance of under 0.2 electron followed the gradient poorly.", "The gradient at Ni1 and Ni2 is less sure than the known error says. In our repeats of gradients over 0.3 × 10²¹ V/m² that passed our other checks, our DFT code's and VASP's sizes differed by over a quarter at 17 of 48 sites of Ni and 12 of 44 of Ir, against 4% of all others.", "At Mg, Ni1, Ni2, O1 and O2, a coarser mesh of k-points may change the gradient by up to a quarter, or by 0.04 × 10²¹ V/m² where it is small.", "The remaining notes are on the crystal's structure and ground state.", "The gap depends on the magnetic order: on the k-points of the final runs in r²SCAN+U, an order with opposed spins at +6.6 meV per Ni has a gap of about 0.4 eV, where the given order has none.", "The Ni ions lie on a symmetry axis and, by a rough count from the net moment, may have their d level partly filled, and no run started from a Jahn–Teller distortion that alternates from ion to ion. So r²SCAN+U could have missed a gap that needs such a distortion, or an order of the orbitals or charges.", "The electrons with a U may settle in several states, and this is the lowest that a search found in this cell.", "The crystal comes out as a metal with its U, which suits insulators: a U favours moments, and an order of charges or orbitals that would open a gap can be missed."]}, "run_times": {"this_property": ["Our DFT code, r²SCAN+U single point with electric field gradients, 2 runs (10 atoms, spin-polarised, 800 eV cutoff): 2.3 min (12×12×12 k-mesh) and 4.7 min (3,584 k-points) on 16 vCPUs (AMD EPYC).", "Our DFT code, r²SCAN+U single point (10 atoms, 1,024 k-points, spin-polarised): 35 s on 16 vCPUs (AMD EPYC).", "Together these used 2.0 vCPU-hours."]}}